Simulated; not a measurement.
{"formula": "CsPtNpS3", "space_group": "Cmcm", "property": "magnetic ground state among collinear orders", "method": {"name": "r²SCAN+rVV10", "program": "dft", "known_error": "On compounds of Ce, Yb and the actinides in our tests, it told rightly whether a magnet has a net moment or is an antiferromagnet in 29 of 41, and gave moments to 30 of 43 that have no magnetic order."}, "notes": ["The moments are spins alone, and a site's is that within a sphere whose radius is about 0.4 of its atom's shortest bond.", "A label such as S1 counts that element's sites, in the structure's order.", "The values with spin–orbit coupling rest on a further run, with no atom moved and the spins started along c. All the others leave it out. A small change in an actinide's spin doesn't show that the coupling matters little.", "The polarisation is averaged over about 0.1 eV.", "A partly filled 5f shell has several states in r²SCAN, and a calculation can end in one that is up to 0.1 eV per atom above the lowest, with another gap and another ranking of the magnetic orders.", "The moments on neptunium are the spins alone, without the orbital moment, which opposes the spin and is usually as large or larger. The real moments on neptunium, and their order, may be quite different, or they may vanish.", "r²SCAN puts the filled 5f levels of neptunium too high and the empty ones too low, which can close a gap, and then makes its magnetic order and spin polarisation unreliable.", "r²SCAN+rVV10 can give a metal moments that are too large, or that the real one lacks, and can choose the wrong order."], "caution": "Some of these results are doubtful; see the notes after them.", "structure": {"cell": {"a": 3.871, "b": 15.357, "c": 10.334}, "sites": [["Cs", "4c", 0, 0.2589, 0.25], ["Pt", "4c", 0, 0.5355, 0.25], ["Np", "4a", 0, 0, 0], ["S", "4c", 0, 0.9475, 0.25], ["S", "8f", 0, 0.3802, 0.5503]], "relaxed_in": "r²SCAN+rVV10", "starting_structure": "a calculated one from the Alexandria database"}, "values": {"magnetic_order": "ferromagnetic", "kind_of_order_is_decided_in_this_method": false, "net_moment_μB_per_formula_unit": 2.64, "magnetisation_T": 0.2, "site_moments_μB": {"Pt": -0.2, "Np": 2.93, "S1": -0.1, "S2": -0.09}, "spin_polarisation_at_fermi_level_percent": 40, "with_spin_orbit": {"sizes_of_spin_moments_μB": {"Pt": 0.22, "Np": 2.76}, "net_spin_moment_μB_per_formula_unit": 2.42}, "without_it_on_the_same_k_points": {"sizes_of_spin_moments_μB": {"Pt": 0.2, "Np": 2.93}, "net_spin_moment_μB_per_formula_unit": 2.63}, "list_of_orders": [{"order": "spins opposed in none of the Np–Np pairs at 3.87 Å, none at 5.17 Å and all at 7.92 Å", "energy_meV_per_magnetic_atom": -0.4}, {"order": "parallel spins", "energy_meV_per_magnetic_atom": 0}, {"order": "spins opposed in half of the Np–Np pairs at 3.87 Å, none at 5.17 Å and 3/4 at 7.92 Å", "energy_meV_per_magnetic_atom": 19.4}, {"order": "spins opposed in none of the Np–Np pairs at 3.87 Å, half at 5.17 Å and all at 7.92 Å", "energy_meV_per_magnetic_atom": 21}, {"order": "spins opposed in all of the Np–Np pairs at 3.87 Å, all at 5.17 Å and half at 7.92 Å", "energy_meV_per_magnetic_atom": 32}]}, "ground_state": {"method": "r²SCAN+rVV10", "program": "dft", "energy_above_hull_meV_per_atom": 84}, "notes_on_the_results": {"notes": ["By their coarse meshes of k-points, the list's energies can be several meV off.", "The magnetic order is undecided, since the lowest states are too close to rank with confidence. One of them has opposed spins and no net moment, and the values are for another. The pairs that S bridges at over 140° are Np–S–Np at 5.17 Å (145°), all parallel.", "This is the lowest state found from 11 collinear starts. The list's distances and energies, per Np, are from rougher runs with fewer k-points, on the structure relaxed from parallel spins. With the full k-points, and relaxed only where that promised a gain, the best other state lies 0.2 meV per Np higher. The list leaves out further states, from +23 up.", "Spin–orbit coupling takes the ground state's density of states at the Fermi level from 0.31 to 0.38 per eV per atom."]}}